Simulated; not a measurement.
{"formula": "MgZn2CrN4", "space_group": "Pmn2_1", "property": "phonon spectrum", "method": {"name": "harmonic phonons by finite displacements in r²SCAN", "program": "The DFT code for the forces and phonopy 4.13 for the interpolation, with our own scripts for the force constants and sums", "known_error": "In our tests of r²SCAN on insulators without moments, the highest optical frequency at Γ, without any longitudinal shift, was typically 1.3% from the measured one (91 crystals) and the entropy at 298 K 1.2% (62), with nine in ten within about 6 and 4%, but one soft polar mode was 30% too low."}, "notes": ["The force constants are from frozen waves at 8 distinct wavevectors, on a superlattice that is at least 10 Å across.", "The LO–TO splitting is from Born charges and ε∞ found by perturbation theory with r²SCAN.", "The optical frequencies at Γ are without the shift of the longitudinal modes.", "The sums over the modes are given whether or not the crystal survives to each temperature, and leave out anharmonicity and thermal expansion.", "An instability between the calculated wavevectors could be missed, as could a weak one to a uniform strain.", "The Debye temperature is that of a Debye spectrum with the same mean frequency, and can lie far from the usual one, which rests on the sound waves.", "The dispersion's lines are in the reciprocal axes of the conventional cell, and run from Γ up to the wave that doubles the primitive cell. A point with * is interpolated, which is least sure for the lowest branches, and can make a real mode imaginary. At ζ = 0 the longitudinal modes have their shift for that direction.", "Wavevectors q are in the reciprocal axes of the conventional cell.", "The remaining notes are on the crystal's structure and ground state.", "The gap in r²SCAN is typically 20 to 30% too narrow, by our tests."], "values": {"has_imaginary_modes": false, "highest_frequency_cm-1": 871, "optical_frequencies_at_gamma_cm-1": [107, 134, 136, 152, 165, 170, 175, 175, 176, 186, 192, 225, 227, 248, 261, 304, 304, 317, 329, 334, 339, 417, 437, 444, 474, 475, 486, 503, 503, 520, 522, 528, 533, 544, 545, 550, 550, 709, 718, 738, 766, 780, 785, 847, 854], "highest_longitudinal_frequency_at_gamma_cm-1": 870, "frequencies_at_zone_boundary_cm-1": {"q = (0, 1/2, 0)": [83, 93, 100, 104, 127, 137, 139, 151, 169, 173, 175, 182, 191, 191, 211, 233, 242, 262, 300, 314, 318, 333, 335, 345, 423, 427, 448, 466, 469, 477, 515, 517, 525, 526, 532, 534, 544, 545, 545, 554, 725, 739, 742, 769, 782, 847, 849, 871], "q = (1/2, 0, 0)": [90, 90, 96, 96, 145, 145, 149, 149, 159, 159, 172, 172, 223, 223, 237, 237, 279, 279, 287, 287, 322, 322, 324, 324, 438, 438, 449, 449, 464, 464, 515, 515, 520, 520, 534, 534, 548, 548, 553, 553, 722, 722, 760, 760, 827, 827, 850, 850], "q = (0, 0, 1/2)": [95, 95, 95, 95, 127, 127, 138, 138, 165, 165, 167, 167, 186, 186, 235, 235, 246, 246, 301, 301, 329, 329, 341, 341, 436, 436, 454, 454, 471, 471, 513, 513, 522, 522, 526, 526, 554, 554, 555, 555, 745, 745, 752, 752, 829, 829, 861, 861], "q = (1/2, 0, 1/2)": [111, 111, 123, 123, 129, 129, 134, 134, 149, 149, 164, 164, 222, 222, 239, 239, 280, 280, 297, 297, 307, 307, 318, 318, 439, 439, 448, 448, 469, 469, 507, 507, 518, 518, 542, 542, 544, 544, 567, 567, 732, 732, 769, 769, 824, 824, 860, 860], "q = (1/2, 1/2, 0)": [112, 112, 123, 123, 128, 128, 132, 132, 162, 162, 176, 176, 225, 225, 235, 235, 281, 281, 299, 299, 304, 304, 323, 323, 433, 433, 443, 443, 466, 466, 516, 516, 530, 530, 533, 533, 547, 547, 557, 557, 724, 724, 750, 750, 837, 837, 849, 849], "q = (0, 1/2, 1/2)": [114, 114, 126, 126, 128, 128, 140, 140, 148, 148, 173, 173, 181, 181, 228, 228, 247, 247, 304, 304, 317, 317, 348, 348, 435, 435, 454, 454, 463, 463, 513, 513, 515, 515, 530, 530, 546, 546, 571, 571, 752, 752, 760, 760, 833, 833, 859, 859], "q = (1/2, 1/2, 1/2)": [120, 120, 133, 133, 134, 134, 141, 141, 152, 152, 163, 163, 210, 210, 227, 227, 283, 283, 301, 301, 317, 317, 319, 319, 437, 437, 444, 444, 465, 465, 513, 513, 523, 523, 537, 537, 542, 542, 545, 545, 766, 766, 791, 791, 808, 808, 858, 858]}, "dispersion_cm-1": {"(ζ, 0, 0)": {"ζ = 0": [0, 0, 0, 108, 134, 136, 152, 165, 170, 175, 175, 178, 186, 195, 225, 227, 248, 261, 304, 304, 317, 334, 339, 372, 417, 437, 444, 474, 475, 487, 503, 509, 520, 522, 528, 533, 545, 545, 550, 551, 718, 738, 766, 780, 785, 836, 847, 854], "ζ = 1/4*": [47, 49, 87, 115, 132, 133, 140, 164, 170, 170, 178, 179, 202, 214, 226, 227, 251, 263, 303, 307, 318, 322, 332, 358, 426, 438, 442, 465, 469, 473, 508, 516, 516, 525, 531, 533, 546, 547, 551, 552, 718, 741, 743, 776, 806, 835, 847, 852], "ζ = 1/2": [90, 90, 96, 96, 145, 145, 149, 149, 159, 159, 172, 172, 223, 223, 237, 237, 279, 279, 287, 287, 322, 322, 324, 324, 438, 438, 449, 449, 464, 464, 515, 515, 520, 520, 534, 534, 548, 548, 553, 553, 722, 722, 760, 760, 827, 827, 850, 850]}, "(0, ζ, 0)": {"ζ = 0": [0, 0, 0, 108, 134, 136, 152, 165, 170, 175, 175, 176, 190, 192, 225, 227, 248, 274, 304, 317, 323, 329, 339, 339, 417, 440, 444, 474, 475, 486, 503, 503, 520, 523, 528, 544, 545, 545, 550, 564, 709, 718, 738, 780, 783, 847, 854, 867], "ζ = 1/4*": [53, 54, 103, 107, 134, 138, 140, 161, 162, 163, 173, 178, 184, 192, 221, 234, 252, 265, 303, 315, 321, 332, 337, 342, 421, 429, 458, 459, 474, 481, 510, 510, 520, 528, 529, 540, 541, 545, 554, 555, 716, 731, 739, 775, 782, 846, 852, 869], "ζ = 1/2": [83, 93, 100, 104, 127, 137, 139, 151, 169, 173, 175, 182, 191, 191, 211, 233, 242, 262, 300, 314, 318, 333, 335, 345, 423, 427, 448, 466, 469, 477, 515, 517, 525, 526, 532, 534, 544, 545, 545, 554, 725, 739, 742, 769, 782, 847, 849, 871]}, "(0, 0, ζ)": {"ζ = 0": [0, 0, 0, 108, 134, 136, 152, 165, 170, 175, 175, 176, 186, 192, 227, 232, 251, 261, 304, 309, 329, 334, 339, 355, 417, 437, 444, 474, 475, 486, 503, 516, 520, 522, 529, 533, 545, 546, 550, 550, 709, 718, 766, 780, 785, 847, 850, 870], "ζ = 1/4*": [53, 57, 105, 115, 124, 128, 144, 150, 165, 168, 170, 174, 181, 191, 209, 241, 245, 268, 303, 309, 323, 334, 342, 346, 421, 447, 450, 461, 471, 477, 511, 514, 521, 526, 528, 528, 546, 548, 552, 556, 724, 727, 761, 773, 802, 845, 851, 867], "ζ = 1/2": [95, 95, 95, 95, 127, 127, 138, 138, 165, 165, 167, 167, 186, 186, 235, 235, 246, 246, 301, 301, 329, 329, 341, 341, 436, 436, 454, 454, 471, 471, 513, 513, 522, 522, 526, 526, 554, 554, 555, 555, 745, 745, 752, 752, 829, 829, 861, 861]}}, "density_of_states": {"bin_width_cm-1": 50, "percent_of_modes": [0, 2, 13, 11, 8, 4, 11, 0, 6, 6, 17, 4, 0, 0, 4, 4, 4, 4]}, "mean_frequency_cm-1": 403, "mean_frequency_by_element_cm-1": {"Mg": 307, "Zn": 176, "Cr": 405, "N": 540}, "debye_temperature_of_the_mean_frequency_K": 773, "widest_gap_cm-1": 137, "branch_groups": [{"branches": 24, "range_cm-1": [0, 372], "kinetic_energy_percent": {"Zn": 48, "Mg": 20, "Cr": 17, "N": 15}}, {"branches": 6, "range_cm-1": [417, 487], "kinetic_energy_percent": {"N": 83, "Mg": 12}}, {"branches": 10, "range_cm-1": [503, 572], "kinetic_energy_percent": {"N": 90}}, {"branches": 8, "range_cm-1": [709, 871], "kinetic_energy_percent": {"N": 79, "Cr": 20}}], "zero_point_energy_meV_per_atom": 74.9, "vibrational_free_energy_meV_per_atom": {"50 K": 75, "100 K": 74, "200 K": 66, "298 K": 51, "600 K": -28, "1000 K": -186}, "vibrational_entropy_J_per_K_mol_atoms": {"50 K": 0.9, "100 K": 4.0, "200 K": 11.1, "298 K": 17.4, "600 K": 31.9, "1000 K": 43.8}, "isochoric_heat_capacity_J_per_K_mol_atoms": {"50 K": 2.4, "100 K": 6.9, "200 K": 13.8, "298 K": 18.0, "600 K": 22.7, "1000 K": 24.1}, "isochoric_specific_heat_at_298_K_J_per_g_K": 0.547, "mean_on_site_force_constant_N_per_m": {"Mg": 155, "Zn": 148, "Cr": 679, "N": 271}, "rms_displacement_along_one_axis_at_298_K_Å": {"Mg": 0.081, "Zn": 0.078, "Cr": 0.057, "N": 0.074}, "rms_displacement_along_one_axis_at_0_K_Å": {"Mg": 0.052, "Zn": 0.042, "Cr": 0.034, "N": 0.053}, "rms_displacement_by_axis_at_298_K_Å": {"Mg": {"a": 0.076, "b": 0.08, "c": 0.086}, "Zn": {"a": 0.079, "b": 0.077, "c": 0.079}, "Cr": {"a": 0.056, "b": 0.057, "c": 0.058}, "N": {"a": 0.074, "b": 0.074, "c": 0.075}}}, "structure": {"cell": {"a": 6.428, "b": 5.511, "c": 5.2}, "sites": [["Mg", "2a", 0, 0.1554, 0], ["Zn", "4b", 0.2466, 0.3306, 0.4927], ["Cr", "2a", 0, 0.8231, 0.4938], ["N", "2a", 0, 0.1247, 0.5963], ["N", "2a", 0, 0.8127, 0.1623], ["N", "4b", 0.223, 0.6769, 0.6069]], "relaxed_in": "r²SCAN", "starting_structure": "a calculated one from the Alexandria database"}, "ground_state": {"method": "r²SCAN", "program": "dft", "energy_above_hull_meV_per_atom": 0, "magnetic_order": "none"}, "notes_on_the_results": {"notes": ["The zone's boundary is listed only where a wave doubles the cell. The softest mode there has 62% of its kinetic energy on Zn, 17% on N and 14% on Cr, and moves the atoms mostly along a. Zn moves furthest."]}, "run_times": {"this_property": ["r²SCAN single point (16 atoms, 128 k-points): 25 s on 4 vCPUs (AMD EPYC).", "r²SCAN single point, 118 runs: from 10 s (16 atoms, 128 k-points) to 33 s (32 atoms, 64 k-points) on 16 vCPUs, summing to 44 min.", "r²SCAN DFPT permittivity and Born charges with their ground state (16 atoms, 96 k-points, further k-points of its own for the field's response): 17 s on 16 vCPUs (AMD EPYC).", "phonopy, phonon spectrum and thermal properties from given force constants (16 atoms): 4 s on 4 vCPUs (AMD EPYC).", "phonopy, phonon density of states from given force constants (16 atoms): 3 s on 4 vCPUs (AMD EPYC).", "phonopy, phonon dispersion from given force constants (16 atoms): 2 s on 4 vCPUs (AMD EPYC).", "Together these used 12 vCPU-hours."]}}